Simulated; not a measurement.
{"formula": "Cs2SrCaAs2", "space_group": "P-4m2", "property": "spin–orbit splittings at the band edges", "method": {"name": "r²SCAN with spin–orbit coupling", "program": "dft", "known_error": "In our tests on 11 semiconductors with no atom heavier than tellurium, r²SCAN's split-off energies were typically 5% under the measured ones (in Carrier and Wei, arXiv:cond-mat/0403409), while its gaps are usually too narrow, and its spin splittings have had only one test against measurement (Sakano et al., arXiv:1205.3005)."}, "notes": ["The bands, and so the gap, were made self-consistent with spin–orbit coupling, with no atom moved.", "Coordinates of k are in the reciprocal axes of the conventional cell.", "The remaining notes are on the crystal's structure and ground state.", "The gap in r²SCAN+rVV10 is typically 20 to 30% too narrow, by our tests."], "structure": {"cell": {"a": 5.291, "c": 8.228}, "sites": [["Cs", "2g", 0, 0.5, 0.3762], ["Sr", "1a", 0, 0, 0], ["Ca", "1b", 0.5, 0.5, 0], ["As", "2g", 0, 0.5, 0.8169]], "relaxed_in": "r²SCAN+rVV10", "starting_structure": "a calculated one from the Open Quantum Materials Database"}, "values": {"r²SCAN_gap_without_the_coupling_eV": 1.75, "r²SCAN_gap_with_the_coupling_eV": 1.73, "valence_top_at": "near k = (0.5, 0.46, 0)", "conduction_bottom_at": "Γ", "valence_spin_splitting_meV": 6, "valence_spin_splitting_coefficient_α_eV_Å": 0.06, "conduction_spin_splitting_meV": 0, "conduction_spin_splitting_coefficient_α_eV_Å": "under 0.05"}, "ground_state": {"method": "r²SCAN+rVV10", "program": "dft", "energy_above_hull_meV_per_atom": 12, "magnetic_order": "none"}, "notes_on_the_results": {"notes": ["Without the coupling, neither edge is a threefold level that lies clear of the other bands, so no split-off energy is given.", "Spins at the valence edge: the band's two branches lie 5.8 meV apart. The edge lies 0.050 Å⁻¹ from M, where time reversal makes them meet, and under 1 meV higher than the band there. Near M they part by 2αk, with a linear coefficient α of 0.06 eV Å across [0 0 1] and next to nothing along it. The two branches carry next to no spin. What they have is about 2% of a full spin, and its share on one axis, 50%, doesn't count.", "Spins at the conduction edge: the band's two branches lie within 1 meV of each other. Near Γ they have no splitting that is linear in k, or one with a coefficient under 0.05 eV Å. The fit gives about 0.006, which is too small to be resolved here."]}, "run_times": {"this_property": ["r²SCAN single point, 2 runs (6 atoms): 8 s (36 k-points) and 19 s (150 k-points) on 4 vCPUs (Intel Xeon).", "r²SCAN single point with band energies, 2 runs (6 atoms, 36 k-points): 13 s (bands at 6 k-points) and 25 s (bands at 46 k-points) on 4 vCPUs (Intel Xeon).", "r²SCAN+SOC single point with band energies (6 atoms, 36 k-points, with a search for the band edges over many further k-points): 21 s on 16 vCPUs (Intel Xeon).", "Together these used 9.9 vCPU-minutes."]}}